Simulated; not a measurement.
{"reaction": "SiMe3(NC4H8) + NH3 → SiMe3(NH2) + pyrrolidine", "what": "Exchange of NC4H8 in trimethyl(pyrrolidino)silane with NH3, in the gas", "ligands": {"Me": "methyl", "NC4H8": "pyrrolidino", "NH2": "amido"}, "about": "Each species is calculated as one uncharged molecule in vacuum, in its lowest form found, whatever its form in a real solid, liquid or vapour. Molecules are chosen to fill series, and some have never been made.", "series": ["Exchange of X in SiMe3X with NH3, in the gas", "Exchange of NC4H8 in SiMe3(NC4H8) with a co-reactant, in the gas"], "method": {"program": "The DFT code, in Gaussian basis sets, with all electrons and scalar relativity (X2C).", "structures": "Shapes, conformers and spins were searched with the learned potential OrbMol-v2. The lowest few of each spin were then relaxed in PBE0-D3(BJ), which also gave the harmonic vibrations. That used x2c-TZVPPall on C and H, and the energies' basis on other atoms.", "energies": "Single points on those structures, each with a search for lower electronic states, in x2c-TZVPPall (quadruple zeta from K on) with added diffuse functions, and with no counterpoise correction. Open shells are unrestricted, and so is a singlet where that lowers it. Each species has the spin that is lowest in ωB97M-V, which is the main method. ωB97M(2) is a double hybrid.", "CCSD(T)": "On restricted Hartree–Fock orbitals, in x2c-TZVPPall, plus MP2's change on going to x2c-QZVPPall with added diffuse functions. Hf to Hg instead have cc-pwCVTZ-PP and cc-pwCVQZ-PP, with core potentials. The valence is correlated, with any shells just under it, and the rest is frozen. It isn't extrapolated to a complete basis.", "thermal_terms": "An ideal gas at 1 bar, of rigid rotors with PBE0-D3(BJ)'s unscaled harmonic vibrations. The entropy of modes under about 100 cm⁻¹ is damped by Grimme's formula. Only one conformer counts, so entropies and free energies of floppy molecules are rough. All the methods share these terms, and the spin–orbit shift.", "charges_and_bond_orders": "Intrinsic charges and spin populations come from the DFT code's own form of intrinsic atomic orbitals, and bond orders are Wiberg–Mayer indices in similar orbitals.", "spin_orbit_coupling": "Only degenerate radicals' first-order lowering is counted, from their PBE0 orbitals, or for a free atom from the DFT code's built-in PBE atom."}, "check_against_measurements": "This reaction counts as unchecked, as the check had too few cases like it. On 30 measured exchange enthalpies (nearly all the mean, per ligand, of replacing all of a centre's halides, methyls or hydrides with HF or water), ωB97M-V is off by a mean of 5 kJ/mol (11%), and passes the marks that were set beforehand.", "check_of_the_search": "Of 139 random reactions that were searched again, with 2.5 times the effort and other random starts, 0 of 263 species and 2 of 32 saddles came out over 4 kJ/mol lower. The largest fall in a barrier was 41 kJ/mol (13%). The reaction enthalpies moved by a mean of 0.1 kJ/mol (0.04%). That leaves out 1 whose repeat hadn't ended.", "products_less_reactants": {"enthalpy_at_298_K_kJ_per_mol": {"ωB97M-V": 7.9, "PBE0-D3(BJ)": 8.2, "r²SCAN-D4": 6.8, "ωB97M(2)": 8.7, "CCSD(T)": 9.0}, "agreement": "The 5 values agree on its sign. They span 2 kJ/mol, or 28% of ωB97M-V's.", "its_parts_kJ_per_mol": {"ωB97M-V electronic energy": 7.1, "spin–orbit shift": 0.0, "PBE0-D3(BJ) zero-point energy": 4.3, "heating to 298 K": -3.6}, "PBE0-D3(BJ)_entropy_at_298_K_J_per_mol_K": 29, "ωB97M-V_Gibbs_energy_at_1_bar_kJ_per_mol": {"298 K": -1, "500 K": -8, "700 K": -16}, "D3(BJ)_dispersion's_part_of_PBE0's_value_kJ_per_mol": 9.5}, "barrier": {"path": "One step, in the reactant's spin, in which one molecule of the co-reactant binds to the centre, and passes a hydrogen to the leaving ligand's donor atom. No other mechanism was searched, and one may be faster. Any complex of the two reactants isn't calculated here. Where a Lewis acid meets a base such as NH3 or H2O, the barrier from their complex can be higher by 100 kJ/mol or more.", "search": "It's the lowest found in 16 tries with the learned potential OrbMol-v2, refined in PBE0-D3(BJ). Only the potential's own saddle, which lies close by, was followed downhill to both sides.", "check_against_measurements": "This kind of step is unchecked, as the check had no such case. A check on 9 measured activation energies (of β-hydride elimination from alkyls of B, Al and Ga, and of the decay of SiH4, Si2H6 and GeH4) missed its marks, as only 5 gave a saddle in PBE0. With ωB97M-V added for such saddles, 9 of the same cases give one, and ωB97M-V is off by a mean of 10 kJ/mol (6.3%), and most on Si2H6, whose saddle lies under its products. Its changes between like molecules are 83% off, and too few are clear for a verdict.", "from_the_separate_reactants_to_the_saddle_without_tunnelling": {"enthalpy_at_298_K_kJ_per_mol": {"ωB97M-V": 131.2, "PBE0-D3(BJ)": 121.3, "r²SCAN-D4": 120.4, "ωB97M(2)": 133.5, "CCSD(T)": 132.2}, "agreement": "The 5 values agree on its sign. They span 13 kJ/mol, or 10% of ωB97M-V's.", "its_parts_kJ_per_mol": {"ωB97M-V electronic energy": 137.3, "spin–orbit shift": 0.0, "PBE0-D3(BJ) zero-point energy": 0.3, "heating to 298 K": -6.3}, "PBE0-D3(BJ)_entropy_at_298_K_J_per_mol_K": -167, "ωB97M-V_Gibbs_energy_at_1_bar_kJ_per_mol": {"298 K": 181, "500 K": 214, "700 K": 246}, "D3(BJ)_dispersion's_part_of_PBE0's_value_kJ_per_mol": -15.8}, "saddle_in_PBE0-D3(BJ)": {"imaginary_wavenumber_cm⁻¹": 897, "breaking": [{"bond": "N–H", "length_Å": 1.394, "order": 0.36}, {"bond": "Si–N", "length_Å": 1.908, "order": 0.58}], "forming": [{"bond": "N–H", "length_Å": 1.18, "order": 0.51}, {"bond": "Si–N", "length_Å": 2.123, "order": 0.39}], "moving_hydrogen's_intrinsic_charge_e": 0.31, "centre's_intrinsic_charge_e": 1.26, "atoms_Å": "Si 0.000 0.000 0.000; C 0.714 0.448 -1.689; H 0.403 -0.246 -2.471; H 1.805 0.470 -1.642; H 0.391 1.450 -1.984; C 0.914 -1.091 1.239; H 0.708 -0.761 2.261; H 0.630 -2.141 1.162; H 1.992 -1.001 1.091; C -1.332 -1.270 -0.588; H -1.943 -1.686 0.219; H -0.813 -2.115 -1.053; H -2.013 -0.870 -1.346; C -3.474 1.277 1.708; C -3.272 2.447 0.755; C -2.167 1.927 -0.149; N -1.274 1.200 0.759; C -2.059 0.741 1.923; H -3.959 1.556 2.644; H -4.092 0.513 1.229; H -2.925 3.329 1.298; H -4.174 2.719 0.206; H -1.611 2.715 -0.661; H -2.577 1.254 -0.909; H -2.043 -0.347 2.001; H -1.607 1.145 2.832; N 1.072 1.650 0.797; H -0.295 1.804 1.022; H 1.557 2.263 0.155; H 1.696 1.478 1.574"}}, "rates": {"method": "Transition-state theory for this one path, with no tunnelling or recrossing, for a free precursor molecule in 100 Pa of the co-reactant. It's capped where the step or its reverse would outrun the collisions of hard spheres 5 Å across. Where the two bind by over about 90 kJ/mol, most of the precursor can be held as their complex, and reacts more slowly than this. It's the forward rate alone, in the high-pressure limit, so a small molecule at a reactor's pressure can be far slower, and a surface far faster. The rates aren't checked against measurements, and an error of 10 kJ/mol changes one 8-fold at 300 °C. The methods share their entropies, whose error can be tenfold too, and isn't in the spread.", "200 °C": {"log10_of_the_rate_per_s": {"ωB97M-V": -13.2, "PBE0-D3(BJ)": -12.1, "r²SCAN-D4": -12.0, "ωB97M(2)": -13.4, "CCSD(T)": -13.3}, "spread_across_methods_in_powers_of_ten": 1.4, "in_ωB97M-V": {"set_by": "the saddle", "ΔH_kJ_per_mol": 132, "log10_of_the_prefactor_of_exp(−ΔH/RT)_per_s": 1.4}}, "300 °C": {"log10_of_the_rate_per_s": {"ωB97M-V": -10.5, "PBE0-D3(BJ)": -9.6, "r²SCAN-D4": -9.5, "ωB97M(2)": -10.7, "CCSD(T)": -10.6}, "spread_across_methods_in_powers_of_ten": 1.2, "in_ωB97M-V": {"set_by": "the saddle", "ΔH_kJ_per_mol": 133, "log10_of_the_prefactor_of_exp(−ΔH/RT)_per_s": 1.6}}, "400 °C": {"log10_of_the_rate_per_s": {"ωB97M-V": -8.6, "PBE0-D3(BJ)": -7.9, "r²SCAN-D4": -7.8, "ωB97M(2)": -8.8, "CCSD(T)": -8.7}, "spread_across_methods_in_powers_of_ten": 1.0, "in_ωB97M-V": {"set_by": "the saddle", "ΔH_kJ_per_mol": 133, "log10_of_the_prefactor_of_exp(−ΔH/RT)_per_s": 1.7}}}, "species": [{"species": "SiMe3(NC4H8)", "name": "trimethyl(pyrrolidino)silane", "formula": "C7H17NSi", "spin": "singlet", "starts_relaxed": {"by the learned potential": 24, "by DFT, until clearly higher": 2}, "in_PBE0-D3(BJ)": {"bonds_to_the_centre": [{"ligand": "Me", "count": 3, "distances_Å": {"Si–C": 1.87}, "bond_order": 0.88, "relaxed_force_constant_N_per_m": 287, "ligand's_intrinsic_charge_e": -0.3}, {"ligand": "NC4H8", "count": 1, "distances_Å": {"Si–N": 1.731}, "bond_order": 0.84, "relaxed_force_constant_N_per_m": 376, "ligand's_intrinsic_charge_e": -0.37}], "angles_degrees": {"C–Si–C": [109, 111], "C–Si–N": [108, 113]}, "centre's_charge_e": {"intrinsic": 1.29, "Bader": 2.93}, "dipole_moment_D": 0.27, "highest_filled_level_eV": -6.04, "orbital_gap_eV": 5.79, "zero_point_energy_kJ_per_mol": 604.6, "entropy_at_298_K_J_per_mol_K": 454, "strongest_harmonic_infrared_bands_[cm⁻¹,km/mol]": [[853, 161], [886, 111], [1111, 148], [1271, 113], [2939, 163]], "atoms_Å": "Si 0.000 0.000 0.000; C 0.933 1.010 -1.267; H 0.313 1.248 -2.134; H 1.801 0.453 -1.630; H 1.290 1.948 -0.837; C 1.117 -0.473 1.423; H 1.480 0.413 1.949; H 0.606 -1.112 2.146; H 1.984 -1.027 1.055; C -0.637 -1.566 -0.819; H -1.196 -2.181 -0.111; H 0.184 -2.173 -1.210; H -1.302 -1.331 -1.654; C -2.826 1.918 2.131; C -2.924 2.657 0.783; C -2.179 1.752 -0.205; N -1.277 0.985 0.630; C -2.042 0.640 1.811; H -2.281 2.520 2.859; H -3.804 1.693 2.559; H -2.436 3.630 0.844; H -3.956 2.827 0.473; H -1.632 2.314 -0.963; H -2.902 1.105 -0.730; H -2.747 -0.186 1.617; H -1.389 0.329 2.627"}}, {"species": "NH3", "name": "ammonia", "formula": "H3N", "smiles": "N", "spin": "singlet"}, {"species": "SiMe3(NH2)", "name": "aminotrimethylsilane", "formula": "C3H11NSi", "spin": "singlet", "starts_relaxed": {"by the learned potential": 24, "by DFT, until clearly higher": 1}, "in_PBE0-D3(BJ)": {"bonds_to_the_centre": [{"ligand": "Me", "count": 3, "distances_Å": {"Si–C": 1.869}, "bond_order": 0.88, "relaxed_force_constant_N_per_m": 289, "ligand's_intrinsic_charge_e": -0.3}, {"ligand": "NH2", "count": 1, "distances_Å": {"Si–N": 1.732}, "bond_order": 0.88, "relaxed_force_constant_N_per_m": 368, "ligand's_intrinsic_charge_e": -0.38}], "angles_degrees": {"C–Si–C": [109, 112], "C–Si–N": [107, 114]}, "centre's_charge_e": {"intrinsic": 1.31, "Bader": 2.94}, "dipole_moment_D": 0.71, "highest_filled_level_eV": -6.98, "orbital_gap_eV": 6.68, "zero_point_energy_kJ_per_mol": 358.1, "entropy_at_298_K_J_per_mol_K": 376, "strongest_harmonic_infrared_bands_[cm⁻¹,km/mol]": [[397, 173], [853, 102], [903, 303], [1272, 97], [3123, 52]], "atoms_Å": "Si 0.000 0.000 0.000; C 1.824 -0.178 -0.367; H 2.360 -0.577 0.496; H 2.266 0.786 -0.629; H 1.992 -0.854 -1.210; C -0.301 1.080 1.496; H 0.221 0.689 2.372; H -1.366 1.134 1.735; H 0.047 2.100 1.318; C -0.840 0.781 -1.486; H -1.915 0.887 -1.319; H -0.703 0.169 -2.381; H -0.436 1.774 -1.696; N -0.593 -1.580 0.391; H -1.517 -1.683 0.777; H -0.386 -2.355 -0.218"}}, {"species": "pyrrolidine", "name": "pyrrolidine", "formula": "C4H9N", "smiles": "C1CCNC1", "spin": "singlet"}], "run_times": ["search over shapes, conformers and spins, with the learned potential OrbMol-v2, 4 runs (4 to 26 atoms): 11 to 85 s each on 4 vCPUs (AMD EPYC, Intel Xeon).", "PBE0-D3(BJ) relaxations and vibrations, in the DFT code (26 atoms): 102 s on 8 vCPUs (AMD EPYC).", "single points in four functionals, with PBE0's charges and bond orders, in the DFT code (26 atoms): 89 s on 8 vCPUs (AMD EPYC).", "PBE0-D3(BJ) relaxations and vibrations, in the DFT code, 3 runs (4 to 16 atoms): 7 to 36 s each on 4 vCPUs (AMD EPYC).", "single points in four functionals, with PBE0's charges and bond orders, in the DFT code, 3 runs (4 to 16 atoms): 15 to 86 s each on 4 vCPUs (AMD EPYC).", "CCSD(T) in a triple-zeta basis, and MP2 in a quadruple-zeta one, in the DFT code (26 atoms): 391 s on 32 vCPUs (AMD EPYC).", "CCSD(T) in a triple-zeta basis, and MP2 in a quadruple-zeta one, in the DFT code (4 atoms): 3 s on 4 vCPUs (AMD EPYC).", "CCSD(T) in a triple-zeta basis, and MP2 in a quadruple-zeta one, in the DFT code, 2 runs (14 to 16 atoms): 22 to 33 s each on 16 vCPUs (AMD EPYC).", "search for the saddle point, with the learned potential OrbMol-v2 (30 atoms): 879 s on 4 vCPUs (AMD EPYC).", "PBE0-D3(BJ) saddle search and vibrations, in the DFT code (30 atoms): 91 s on 16 vCPUs (AMD EPYC).", "single points in four functionals, with PBE0's charges and bond orders, in the DFT code (30 atoms): 83 s on 16 vCPUs (AMD EPYC).", "CCSD(T) in a triple-zeta basis, and MP2 in a quadruple-zeta one, in the DFT code (30 atoms): 34 s on one H200."]}